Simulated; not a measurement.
{"formula": "Ba2Au3Sn4Bi", "space_group": "P-4m2", "property": "Bader charges", "method": {"name": "r²SCAN, with Bader's analysis of the density", "program": "our DFT code", "known_error": "In our tests on over 100 crystals, our DFT code's and VASP's mean charges of an element differed by 0.01 e in the median, and by about 0.3 e at most, in perchlorates, where our DFT code's match a calculation with all the electrons."}, "notes": ["Sites are numbered by element in the order of the structure's list, and are given only where an element's atoms differ by 0.05 e or more.", "A Bader charge is not an oxidation state: in a salt it's usually smaller, and in an alloy it also counts how the atoms share the space.", "Our own script averages the atoms' charges, and gives any maximum of the density on a bond between two like atoms of a non-metal or metalloid to those atoms.", "Electrons between the atoms, as in an electride, count as an atom's unless the density has a maximum there.", "The values leave out spin–orbit coupling.", "The remaining notes are on the crystal's structure and ground state.", "r²SCAN puts grey tin, the reference for Sn, about 0.1 eV per atom too far below white tin, the metal (against the real difference in Mehl et al., arXiv:2010.07168). So a metal's formation energy can be about 0.1 eV too high for each Sn atom, as our fit to measured intermetallics also finds, with a wide scatter. That changes its energy above the hull only where elemental Sn is a competing phase."], "values": {"mean_charges_e": {"Ba": 1.31, "Au": -1.03, "Sn": 0.18, "Bi": -0.24}, "charges_of_unlike_sites_e": {"Au1": -0.9, "Au2": -1.09, "Sn1": 0.24, "Sn2": 0.27, "Sn3": 0.11}, "mean_basin_volumes_Å3": {"Ba": 28.3, "Au": 29.4, "Sn": 26.2, "Bi": 31.5}}, "structure": {"cell": {"a": 5, "c": 11.253}, "sites": [["Ba", "2g", 0, 0.5, 0.2566], ["Au", "1a", 0, 0, 0], ["Au", "2g", 0, 0.5, 0.6163], ["Sn", "1c", 0.5, 0.5, 0.5], ["Sn", "1d", 0, 0, 0.5], ["Sn", "2g", 0, 0.5, 0.8572], ["Bi", "1b", 0.5, 0.5, 0]], "relaxed_in": "r²SCAN", "starting_structure": "a calculated one from the Alexandria database"}, "ground_state": {"method": "r²SCAN", "program": "our DFT code", "energy_above_hull_meV_per_atom": 56, "magnetic_order": "none"}, "run_times": {"this_property": ["Our DFT code, r²SCAN single point with Bader charges (10 atoms, 294 k-points): 47 s on 4 vCPUs (AMD EPYC)."]}}